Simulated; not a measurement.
{"formula": "ZrFe2", "space_group": "Fd-3m", "property": "the elastic constants, and the bulk, shear and Young's moduli", "method": {"name": "small strains, starting from the crystal as relaxed in rVV10", "program": "VASP 6.6.1", "run_in": "rVV10", "as_run": ["VASP strained the relaxed crystal, in rVV10."], "in_general": "The cell is strained slightly along each independent direction, its atoms are relaxed, and the elastic constants are read from the stresses, in the ground state's own method and magnetic order. The moduli are Hill's means for a dense polycrystal at 0 K. They say how a perfect crystal gives at first, and nothing of when it yields or breaks. Our DFT code, VASP or ABINIT gives the forces and stresses, and our own scripts fit the constants to them. Outside our DFT code they also relax the atoms, and they correct VASP's stress for its cutoff."}, "notes": ["VASP strained the relaxed crystal, in rVV10."], "values": {"bulk_modulus_in_GPa": 156, "shear_modulus_in_GPa": 68, "Young's_modulus_in_GPa": 178}, "structure": {"origin_choice": 2, "cell": {"a": 7.057}, "sites": [["Zr", "8a", 0.125, 0.125, 0.125], ["Fe", "16d", 0.5, 0.5, 0.5]], "relaxed_in": "rVV10", "starting_structure": "a measured one from the Crystallography Open Database"}, "notes_on_the_results": {"notes": ["Elastic constants in GPa (atoms relaxed under strains of about 2%): C₁₁ = 225, C₁₂ = 122, C₄₄ = 81.7.", "A polycrystal, by Hill's mean: bulk modulus 156 GPa, shear modulus 68.1 GPa, Young's modulus 178 GPa, Poisson's ratio 0.31."]}, "run_times": {"this_calculation": ["The learned potential PET-OMat, finite-difference Hessian to precondition DFT's relaxation, 3 runs (6 atoms): 1 to 10 s each on 4 vCPUs (Intel Xeon), summing to 20 s.", "VASP, rVV10 relaxation in a fixed cell for the elastic constants, 3 runs (6 atoms, 14×14×14 k-mesh, spin-polarised): from 4.4 min (1 step) to 29 min (3 steps) on 16 vCPUs, summing to 61 min.", "Together these used 16 vCPU-hours."]}}